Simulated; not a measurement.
{"formula": "Ba3Rh2ZrO9", "space_group": "P6_3/mmc", "property": "electric field gradients and quadrupole couplings", "method": {"name": "r²SCAN", "program": "dft", "known_error": "In our tests on 74 crystals, none a known magnet or with a U, 83 quadrupole couplings lay typically 10% from the measured ones, but small ones can be far off, and in four salts with nearly degenerate d orbitals Fe's Mössbauer splittings were mostly 1.6 to 3 times too large."}, "notes": ["The gradients are for atoms at rest. Vzz is the tensor's principal value of largest size. A coupling is the size of eQVzz/h, for the isotope's tabulated quadrupole moment Q (Stone, IAEA, INDC(NDS)-0833, 2021). A site's number counts its element's sites in the structure's order.", "The gradients are those of the magnetic state, whose order, uneven filling of the orbitals or slight distortion can give a site a gradient or an asymmetry that the structure's symmetry forbids. Where it makes a site's atoms differ, the largest is given. An NQR line leaves out the hyperfine field of that order, which would split it.", "The remaining notes are on the crystal's structure and ground state.", "Without a U, r²SCAN can turn an insulating oxide or halide with moments into a metal.", "r²SCAN can give a metal moments that are too large, or that the real one lacks, and can choose the wrong order."], "caution": "Some of these results are doubtful; see the notes after them.", "values": {"sites": {"Ba1": {"Vzz_1e21_V_per_m2": 2.27, "asymmetry": 0.0, "isotope": "137Ba", "quadrupole_coupling_size_MHz": 13.0, "highest_NQR_line_MHz": 6.49}, "Ba2": {"Vzz_1e21_V_per_m2": 3.77, "asymmetry": 0.0, "isotope": "137Ba", "quadrupole_coupling_size_MHz": 21.5, "highest_NQR_line_MHz": 10.8}, "Rh": {"Vzz_1e21_V_per_m2": 6.19, "asymmetry": 0.0}, "Zr": {"Vzz_1e21_V_per_m2": 1.29, "asymmetry": 0.0, "isotope": "91Zr", "quadrupole_coupling_size_MHz": 5.49, "highest_NQR_line_MHz": 1.65}, "O1": {"Vzz_1e21_V_per_m2": -8.92, "asymmetry": 0.13, "Vzz_axis": "at right angles to c", "isotope": "17O", "quadrupole_coupling_size_MHz": 5.52, "highest_NQR_line_MHz": 1.65}, "O2": {"Vzz_1e21_V_per_m2": 7.28, "asymmetry": 0.03, "Vzz_axis": "along its bonds to Rh and Zr", "isotope": "17O", "quadrupole_coupling_size_MHz": 4.51, "highest_NQR_line_MHz": 1.35}}}, "structure": {"cell": {"a": 5.799, "c": 14.375}, "sites": [["Ba", "2b", 0, 0, 0.25], ["Ba", "4f", "1/3", "2/3", 0.0928], ["Rh", "4f", "1/3", "2/3", 0.6606], ["Zr", "2a", 0, 0, 0], ["O", "6h", 0.5131, 0.0262, 0.25], ["O", "12k", 0.1696, 0.3392, 0.5826]], "relaxed_in": "r²SCAN", "starting_structure": "a guess, made by putting other elements into another crystal's structure, and relaxing or resizing it with learned potentials"}, "ground_state": {"method": "r²SCAN", "program": "dft", "energy_above_hull_meV_per_atom": 0, "magnetic_order": "ferromagnetic"}, "notes_on_the_results": {"notes": ["By Löwdin's projections, O1's p orbital along the axis of Vzz holds 1.76 electrons, and the two across it 1.56 each on average; O2's p orbital along the axis of Vzz holds 1.53 electrons, and the two across it 1.71 each on average. These counts move charge from anions to cations, so they compare only between sites with like neighbours, and to about 0.03 electron. In our tests such counts followed large changes of a gradient, but not always those of about 10%.", "At Ba1, Ba2, Rh and Zr, a coarser mesh of k-points may change the gradient by up to a quarter, or by 0.04 × 10²¹ V/m² where it is small.", "The remaining notes are on the crystal's structure and ground state.", "The Rh ions lie on a symmetry axis and, by a rough count from the net moment, may have their d level partly filled, and no run started from a Jahn–Teller distortion that alternates from ion to ion. So r²SCAN could have missed a gap that needs such a distortion, or an order of the orbitals or charges.", "The ground state's Fermi level lies about 0.5 eV below a gap of about 1.6 eV, with 4 holes between them for every 30 atoms.", "The ground state leaves out spin–orbit coupling, which is strong on Rh, and can change or remove the moments, and with them the order and any gap."]}, "run_times": {"this_property": ["r²SCAN single point with electric field gradients, 2 runs (30 atoms, spin-polarised): 35 s (147 k-points) and 54 s (324 k-points) on 16 vCPUs (AMD EPYC).", "r²SCAN single point (30 atoms, 324 k-points, spin-polarised): 70 s on 16 vCPUs (AMD EPYC).", "Together these used 42 vCPU-minutes."]}}